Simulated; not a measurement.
{"formula": "Y4BiPSe2", "space_group": "P2/m", "property": "orbital make-up of the electronic states", "method": {"name": "r²SCAN+rVV10, with Löwdin's projections of the states", "program": "our DFT code", "known_error": "In our tests on 61 crystals, our DFT code and VASP agreed within 0.05 eV on a centre and 1 point on a share nine times in ten, but another choice of orbitals often changes a share by 10 to 60% of itself, and typically moves a centre by 0.1 eV, or by 0.3 for an early metal's d and 0.7 for a metal's p."}, "notes": ["Our DFT code projects the states on free atoms' orbitals, made orthogonal by Löwdin's method, and our own script averages over energy, so counts and shares are approximate.", "A shell's centre is the mean energy of the middle 80% of its filled states, over all its element's atoms, and its marks are the means around their 10% and 90% points. Its count includes its share of the bonds, so a formally empty shell has one too.", "Energies are from the Fermi level, and states are counted down to −17 eV. A shell may have gaps between its marks, so its centre is a mean and needn't be a level. Weight in a distant band can pull a mark far out, and the centre too.", "Densities of states are of both spins, and are converged to about 5%, except beside narrow peaks and in dips. Those at the Fermi level are averaged over about 0.1 eV, so beside a steep edge they take in its tail.", "The rest of the states lies in shells that aren't named, such as most elements' outer s, or in no orbital, as between the atoms. Most metals' empty p shells aren't projected on, so their neighbours' counts and shares take in part of that weight.", "The d shell of Y is wide enough to take in part of the neighbours' states, so its weight in the filled states and at the Fermi level can be too high.", "These states are calculated without spin–orbit coupling, which would split Bi 6p and Se 4p."], "structure": {"cell": {"a": 7.141, "b": 4.135, "c": 7.27, "beta": 109.36}, "sites": [["Y", "2m", 0.2394, 0, 0.728], ["Y", "2n", 0.2528, 0.5, 0.2727], ["Bi", "1a", 0, 0, 0], ["P", "1f", 0, 0.5, 0.5], ["Se", "1e", 0.5, 0.5, 0], ["Se", "1g", 0.5, 0, 0.5]], "relaxed_in": "r²SCAN+rVV10", "starting_structure": "a calculated one from the Alexandria database"}, "values": {"filled_shells": {"Y 4d": {"electrons_per_atom": 2.1, "centre_eV": null, "lower_mark_eV": null, "upper_mark_eV": -0.4}, "Bi 6s": {"electrons_per_atom": 1.5, "centre_eV": -11.51, "lower_mark_eV": -11.7, "upper_mark_eV": -10.8}, "Bi 6p": {"electrons_per_atom": 3.8, "centre_eV": -2.8, "lower_mark_eV": -4.6, "upper_mark_eV": -1.8}, "P 3p": {"electrons_per_atom": 4.0, "centre_eV": -3.39, "lower_mark_eV": -4.5, "upper_mark_eV": -2.5}, "Se 4p": {"electrons_per_atom": 4.7, "centre_eV": -4.82, "lower_mark_eV": -5.8, "upper_mark_eV": -3.3}}, "states_at_the_fermi_level_per_eV_per_atom": 0.38, "mean_states_per_eV_per_atom_in_ranges_from_the_fermi_level": {"−1.5 to 0 eV": 0.18, "−0.3 to 0 eV": 0.37, "0 to 0.3 eV": 0.34, "0 to 1.5 eV": 0.49}, "shares_at_the_fermi_level_percent": {"Y 4d": 82, "Se 4p": 5, "Bi 6p": 4, "P 3p": 2, "the rest": 7}, "states_at_the_fermi_level_per_eV_per_atom_of_its_element": {"Y 4d": 0.62, "Bi 6s": 0.003, "Bi 6p": 0.13, "P 3p": 0.068, "Se 4p": 0.074}}, "ground_state": {"method": "r²SCAN+rVV10", "program": "our DFT code", "energy_above_hull_meV_per_atom": 63, "magnetic_order": "none"}, "notes_on_the_results": {"notes": ["Part of Y 4d lies far down, among the s bands, which pull its lower mark down to −9.6 eV, and can pull its centre too, which comes out at −3.49 eV, so neither is given as a value.", "Within 1.5 eV of the Fermi level the density of states, per eV and atom and averaged over about 0.1 eV, is highest (0.80) at the upper end of that range. Within 1.5 eV of the Fermi level it is lowest (0.047) at −1.20 eV."]}, "run_times": {"this_property": ["Our DFT code, r²SCAN+rVV10 single point with density of states (8 atoms, 270 k-points, 1,600-point k-mesh for the density of states): 36 s on 16 vCPUs (AMD EPYC)."]}}